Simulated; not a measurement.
{"material": "amorphous Ti₅₀Zr₃₂La₁₈ oxide", "nominal_atomic_percent": {"La": 6.19, "O": 65.64, "Ti": 17.18, "Zr": 11.0}, "how_its_cells_were_made": "The learned potential PET-MAD-S 1.6 cooled 6 melts of about 99 atoms (starting temperature 3600 to 4000 K) at 78 to 87 K/ps, with its pressure corrected to DFT's, to 45% of their starting temperature, and then to 300 K in a few ps. VASP, in r²SCAN+rVV10 without spin, then relaxed each glass's atoms and volume at 0 K. Springs kept the hot anions from pairing. So fast a quench leaves more disorder than a real glass has, and the composition may really crystallise or unmix.", "cell": "Number 4 of 6. One cell's values scatter about the glass's.", "atoms_in_the_cell": {"La": 6, "O": 65, "Ti": 17, "Zr": 11}, "structure": {"method": "A learned potential's quench, last relaxed in r²SCAN+rVV10 by our DFT code.", "cubic_cell_side_angstrom": 10.88, "positions_angstrom": {"La": [[7.12, 2.86, 1.07], [1.77, 9.52, 1.82], [5.16, 2.28, 7.54], [3.34, 6.24, 7.41], [7.62, 7.41, 1.57], [7.32, 6.98, 7.71]], "O": [[5.48, 3.02, 5.32], [4.02, 4.74, 3.18], [5.99, 8.09, 10.64], [3.57, 7.77, 3.51], [7.41, 8.85, 6.07], [1.01, 2.1, 10.25], [9.52, 0.06, 5.76], [8.84, 1.18, 0.37], [7.86, 9.4, 8.75], [2.89, 4.03, 6.36], [0.16, 8.17, 10.46], [1.9, 7.45, 8.84], [5.06, 4.67, 8.45], [6.13, 0.3, 0.42], [10.55, 9.5, 8.3], [10.17, 3.14, 1.9], [4.89, 3.77, 0.63], [7.69, 5.52, 6.03], [0.77, 8.47, 3.8], [5.98, 10.86, 7.81], [9.25, 0.88, 8.25], [4.09, 9.43, 1.09], [3.74, 2.51, 9.39], [6.89, 2.45, 9.46], [10.78, 5.82, 0.95], [10.84, 5.42, 9.3], [6.75, 0.23, 5.11], [1.7, 0.29, 8.27], [7.18, 4.01, 3.44], [6.2, 9.71, 2.79], [5.31, 6.6, 1.74], [6.6, 7.08, 3.87], [1.1, 10.28, 5.57], [4.11, 10.36, 9.23], [10.73, 0.39, 1.83], [5.34, 1.76, 2.53], [9.73, 3.36, 10.14], [3.2, 1.1, 1.15], [10.8, 2.91, 7.65], [9.08, 9.52, 3.3], [1.66, 10.09, 10.48], [1.98, 6.97, 5.61], [4.68, 5.8, 5.38], [3.72, 0.65, 6.3], [7.49, 2.05, 6.75], [1.96, 4.0, 1.34], [10.71, 5.39, 6.35], [2.93, 10.53, 3.72], [2.74, 9.01, 7.17], [3.79, 6.23, 10.25], [1.04, 1.82, 5.67], [2.43, 7.41, 1.07], [9.93, 8.14, 5.76], [0.76, 4.8, 3.92], [7.98, 5.18, 0.72], [5.24, 8.2, 7.98], [8.18, 4.87, 8.7], [8.68, 7.17, 9.88], [4.71, 9.15, 5.47], [3.03, 2.5, 4.0], [8.63, 9.42, 0.59], [8.05, 1.28, 2.88], [9.23, 3.09, 5.01], [2.23, 4.59, 9.35], [9.27, 6.24, 3.58]], "Ti": [[6.37, 9.4, 4.66], [4.01, 4.03, 4.98], [4.73, 6.47, 3.6], [4.43, 9.7, 7.32], [10.28, 9.52, 4.75], [4.12, 4.33, 9.91], [0.57, 3.67, 9.18], [0.43, 4.54, 2.1], [4.31, 7.55, 0.62], [10.46, 1.88, 0.63], [5.08, 10.87, 1.86], [9.11, 5.32, 10.19], [1.37, 9.24, 8.87], [7.74, 5.58, 4.3], [8.92, 10.82, 1.98], [9.46, 8.84, 9.89], [2.58, 0.96, 4.98]], "Zr": [[8.43, 2.8, 8.42], [2.57, 8.8, 5.06], [6.08, 9.86, 9.77], [0.12, 0.66, 7.15], [1.51, 6.38, 10.48], [0.09, 6.64, 4.86], [3.66, 2.94, 2.07], [2.78, 0.87, 10.02], [7.39, 2.3, 4.6], [0.12, 3.63, 5.55], [7.87, 10.71, 7.0]]}}, "density": {"method": "The volume that VASP's r²SCAN+rVV10 gave after the learned potential's quench.", "known_error": "It was 4% from the measured density (root mean square) in 45 oxide glasses and dense films.", "g_per_cm3": 4.76}, "thermal_conductivity": {"method": "Calculated by the harmonic theory of Allen and Feldman, in r²SCAN+rVV10 without spin, by our plane-wave PAW DFT code. That relaxed the cell's atoms again at its volume, to 0.003 eV/Å, and found its force constants by perturbation theory, at 500 eV and Γ. They were interpolated to 4×4×4 wavevectors, with the long-ranged forces of the Born charges. A mode's diffusivity sums its couplings to the others by the heat flux, and we gave that sum's delta function a Gaussian's standard deviation of 1.1 meV, which is four spacings of the lower half of the modes. The modes have Bose–Einstein statistics, and the structure is frozen at every temperature. Anharmonicity, the long free paths of sound waves, any electrons' heat and a film's interfaces are left out.", "known_error": "It usually reads low, and it failed its check on films. For about 55 bulk oxide glasses at room temperature, it gave a median 0.8 of the measured value, and 0.65 to 1.1 for eight in ten. About a quarter of those were measured as diffusivities, which we multiplied by our own heat capacities. For 19 oxide and nitride films the median was 0.8 too, but that range was 0.5 to 1.6, and it predicted the changes between one laboratory's films no better than assuming none. In–Zn and In–Ga–Zn oxides read 0.45 to 0.75, and no oxide of Hf or Zr could be checked. Other temperatures are nearly unchecked, and the cold values can be much lower still, as Si₃N₄'s was at 100 K.", "cautions": ["Some of these results are doubtful; see the notes after them."], "at_300_k_w_per_m_k": 0.912, "along_x_y_and_z_at_300_k_w_per_m_k": [0.921, 0.976, 0.84], "by_temperature_w_per_m_k": {"100 K": 0.457, "150 K": 0.631, "200 K": 0.758, "250 K": 0.848, "300 K": 0.912, "400 K": 0.993, "500 K": 1.04, "600 K": 1.07}, "notes_on_the_results": {"cautions": ["In this cell, some interpolated modes away from Γ are imaginary, and are left out."]}}, "dielectric_response": {"method": "Perturbation theory in r²SCAN+rVV10 by our DFT code, on a shifted 2×2×2 mesh, with the ions' part from the harmonic modes at Γ. One soft mode can dominate that part in a cell.", "known_error": "These weren't themselves checked against measurements. In 356 oxide cells both constants were a median 2% above those of a method in VASP, whose static constant erred by about 25% against measured oxides. That one was 1.6 to 1.8 times too high for five of nine films with much La or Zr, and only 0.4 to 0.6 of the four highest measured constants, those of Nb₂O₅, SrTa₂O₆, LaLuO₃ and a bismuth borate.", "electronic_dielectric_constant": 4.62, "static_dielectric_constant": 23.4, "mean_born_charges_e": {"La": 4.45, "O": -2.51, "Ti": 4.58, "Zr": 5.31}}, "run_times": ["r²SCAN+rVV10 relaxation, perturbation theory with a field and Allen–Feldman sums in our DFT code (99 atoms): 576 s on 16 vCPUs (AMD EPYC)."]}